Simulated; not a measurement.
{"formula": "CaY3Zn4", "space_group": "P4/mmm", "property": "plasma frequency and Fermi velocity", "method": {"name": "r²SCAN", "program": "The DFT code and BoltzTraP2 26.3.1", "known_error": "In our tests on 28 metals, its plasma frequencies missed the measured ones by 13% in the median and were mostly too high, most of all in the magnets Fe and FeSn, at 1.7 and 2.6 times the measured."}, "notes": ["BoltzTraP2 interpolated the bands from 700 irreducible k-points. The sums over the Fermi surface are at 300 K, without spin–orbit coupling. The plasma frequency is Drude's, unscreened. All electrons are taken to have one mean free path λ, which isn't calculated. Correlations that make electrons heavier are left out."], "structure": {"cell": {"a": 5.061, "c": 7.163}, "sites": [["Ca", "1a", 0, 0, 0], ["Y", "1b", 0, 0, 0.5], ["Y", "1c", 0.5, 0.5, 0], ["Y", "1d", 0.5, 0.5, 0.5], ["Zn", "4i", 0, 0.5, 0.2571]], "relaxed_in": "r²SCAN", "starting_structure": "a calculated one from the Alexandria database"}, "values": {"plasma_frequency_eV": 3.83, "rms_fermi_velocity_1e5_m_per_s": 4.83, "resistivity_times_mean_free_path_1e-16_ohm_m2": 17.0, "lowest_plasma_frequency_eV": 3.6, "highest_plasma_frequency_eV": 4.27, "resistivity_times_mean_free_path_along_best_axis_1e-16_ohm_m2": 14.3, "resistivity_times_mean_free_path_along_worst_axis_1e-16_ohm_m2": 18.8}, "ground_state": {"method": "r²SCAN", "program": "dft", "energy_above_hull_meV_per_atom": 10, "magnetic_order": "none"}, "notes_on_the_results": {"notes": ["The plasma frequency is 3.60 eV in the ab plane and 4.27 along c, with a root mean square of 3.83. On their own k-mesh, these sums have 0.55 states per eV and atom at the Fermi level.", "The resistivity times λ is 18.8 × 10⁻¹⁶ Ω m² in the ab plane and 14.3 along c, with a harmonic mean of 17.0."]}, "run_times": {"this_property": ["r²SCAN single point with band energies, 2 runs (8 atoms, 256 k-points): 14 s (bands at 120 k-points) and 15 s (bands at 50 k-points) on 4 vCPUs (AMD EPYC).", "r²SCAN single point with band energies, 5 runs (8 atoms, 256 k-points): from 8 s (bands at 275 k-points) to 18 s (bands at 700 k-points) on 16 vCPUs (AMD EPYC), summing to 59 s.", "BoltzTraP2, band interpolation and Boltzmann transport, 4 runs (8 atoms): from 4 s (7 bands, 50 irreducible k-points) to 7 s (8 bands, 700 irreducible k-points) on 4 vCPUs (Intel Xeon), summing to 20 s.", "Together these used 19 vCPU-minutes."]}}